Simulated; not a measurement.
{"formula": "AgPdGaF6", "space_group": "P4_2nm", "property": "band gap", "method": {"name": "HSE06, without phonons or spin–orbit coupling", "program": "dft", "known_error": "In our one test on a magnet of a 4d or 5d metal HSE06's gap was about 2 eV wider than the measured one, and in 44 magnetic insulators of 3d metals it missed by 0.7 eV on average."}, "notes": ["Whether the gap is direct is judged in the zone of the magnetic cell, which is twice as large as the crystal's primitive cell and folds its bands.", "Excitations within a partly filled d shell can absorb light far below this gap.", "The remaining notes are on the crystal's structure and ground state.", "r²SCAN can choose the wrong magnetic order, or give one to a crystal that really has none."], "values": {"band_gap_eV": 2.63, "gap_type": "indirect, but nearly direct", "least_direct_gap_eV": 2.65}, "structure": {"cell": {"a": 5.027, "c": 9.797}, "sites": [["Ag", "2a", 0, 0, 0], ["Pd", "2a", 0, 0, 0.3255], ["Ga", "2a", 0, 0, 0.6639], ["F", "4c", 0.1726, 0.1726, 0.5134], ["F", "4c", 0.1943, 0.1943, 0.798], ["F", "4c", 0.2345, 0.2345, 0.1752]], "relaxed_in": "r²SCAN", "starting_structure": "a calculated one from the Alexandria database"}, "ground_state": {"method": "r²SCAN", "program": "dft", "energy_above_hull_meV_per_atom": 54, "band_gap_eV": 1.06, "magnetic_order": "antiferromagnetic"}, "run_times": {"this_property": ["HSE06 single point with band energies (36 atoms, 16 k-points, bands at 10 k-points, spin-polarised): 2.0 min on 32 vCPUs (AMD EPYC)."]}}